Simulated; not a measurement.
{"formula": "CsNBr", "space_group": "P-3m1", "property": "effective masses", "method": {"name": "r²SCAN+rVV10 without spin–orbit coupling or phonons, as the bare bands' conductivity masses, averaged over each edge's carriers at 300 K", "program": "The DFT code and BoltzTraP2 26.3.1"}, "notes": ["A carrier's mass is the harmonic mean over directions.", "The distance to the next band is the least at one k-point, among the states within 0.1 eV of the edge.", "Coordinates of k are in the reciprocal axes of the conventional cell.", "The remaining notes are on the crystal's structure and ground state.", "The gap in r²SCAN+rVV10 is typically 20 to 30% too narrow, by our tests."], "caution": "Some of these results are doubtful; see the notes after them.", "structure": {"cell": {"a": 6.145, "c": 7.174}, "sites": [["Cs", "2d", "1/3", "2/3", 0.2446], ["N", "2c", 0, 0, 0.4237], ["Br", "2d", "1/3", "2/3", 0.7446]], "relaxed_in": "r²SCAN+rVV10", "starting_structure": "a calculated one from the Open Quantum Materials Database"}, "values": {"electron_mass_mₑ": 8.0, "electron_masses_by_direction_mₑ": {"in the ab plane": 6.1, "along c": 20}, "electron_density_of_states_mass_mₑ": 16, "effective_density_of_conduction_states_at_300_K_per_cm3": 1.6e+21, "conduction_bottom_at": "near k = (0.16, 0.15, 0.49)", "distance_to_the_next_conduction_band_eV": 0.01, "hole_mass_mₑ": 3.1, "hole_masses_by_direction_mₑ": {"in the ab plane": 9.8, "along c": 1.3}, "hole_density_of_states_mass_mₑ": 8.6, "effective_density_of_valence_states_at_300_K_per_cm3": 6.4e+20, "valence_top_at": "Γ", "distance_to_the_next_valence_band_eV": 0.0}, "ground_state": {"method": "r²SCAN+rVV10", "program": "dft", "energy_above_hull_meV_per_atom": 61, "magnetic_order": "none"}, "notes_on_the_results": {"notes": ["With spin–orbit coupling the valence top is at K, so the holes' masses may differ from these.", "The remaining notes are on the crystal's structure and ground state.", "The crystal's relaxation began in space group C2/m with 6 atoms in the primitive cell, and ended within 0.03 Å of the higher symmetry of space group P-3m1."], "on_the_method": {"known_error": "We have no test on bands as narrow as its electrons' and holes', whose masses depend strongly on the functional, and whose real carriers often hop as small polarons."}}, "run_times": {"this_property": ["r²SCAN+rVV10 single point with band energies, 2 runs (6 atoms, 48 k-points): 7 s (bands at 1 k-point) and 16 s (bands at 69 k-points) on 4 vCPUs (Intel Xeon).", "r²SCAN+rVV10 single point with band energies, 4 runs (6 atoms, 48 k-points): from 7 s (bands at 257 k-points) to 15 s (bands at 320 k-points) on 16 vCPUs (Intel Xeon), summing to 47 s.", "BoltzTraP2, band interpolation and Boltzmann transport (6 atoms, 8 bands, 593 irreducible k-points): 6 s on 4 vCPUs (AMD EPYC).", "Together these used 14 vCPU-minutes."]}}